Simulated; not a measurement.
{"formula": "GaAlN2", "space_group": "I-42d", "property": "surface energy and band edges", "of": {"face": "(1 0 1)", "termination": "half a plane of N, with Ga at 0.50 Å beneath it as cut"}, "method": {"name": "r²SCAN on a slab, with HSE06 for the band edges that are marked so", "program": "dft", "known_error": "In our tests on ten faces, ionisation energies were on average 0.4 eV off in HSE06 and 0.8 in r²SCAN, and up to 1.1 and 1.7 too low (MgO), and seven faces' affinities 0.3 and 0.4 eV off on average, and up to 0.9 and 1.2; the surface energy is untested."}, "notes": ["The band edges given are the crystal's own.", "The surface stress is rough: in our test on one face of a metal, it went from 0.8 to 1.9 N/m with the mesh and the thickness.", "The cut leaves half of one plane on each side, and a face that ends in a whole plane can have very different values.", "The cut breaks 13.7 Ga–N (1.95 Å) and 4.6 Al–N (1.89 Å) bonds per nm², for the two new faces together.", "The slab is bare and stoichiometric. A learned potential (PET-OMat) chose its cut and starting positions, from which r²SCAN relaxed it, with its middle held. A reconstruction may have been missed.", "The remaining notes are on the crystal's structure and ground state.", "The gap in r²SCAN is typically 20 to 30% too narrow, by our tests."], "caution": "Some of these results are doubtful; see the notes after them.", "values": {"surface_energy_J_per_m2": 3.66, "ionisation_energy_eV": 6.96, "electron_affinity_eV": 3.53, "ionisation_energy_hse06_eV": 7.32, "electron_affinity_hse06_eV": 3.09, "work_function_eV": 5.8, "gap_at_face_eV": 0.0, "tensile_surface_stress_averaged_over_directions_N_per_m": -0.2, "outer_atoms_move_out_from_slab_middle_A": {"N": -0.02}}, "structure": {"cell": {"a": 4.432, "c": 8.871}, "sites": [["Ga", "4a", 0, 0, 0], ["Al", "4b", 0, 0, 0.5], ["N", "8d", 0.2626, 0.25, 0.125]], "relaxed_in": "r²SCAN", "starting_structure": "a calculated one from the Alexandria database", "slab": {"atoms": 80, "thickness_A": 19.8, "surface_cell": {"a": 4.43, "b": 9.92, "gamma": 90.0}}}, "ground_state": {"method": "r²SCAN", "program": "dft", "energy_above_hull_meV_per_atom": 14, "magnetic_order": "none"}, "notes_on_the_results": {"notes": ["The face has states of its own at the Fermi level. Moments or a larger reconstruction could open a gap and lower the energy.", "HSE06 was run on a mesh that is coarse for a slab with no gap, so its band edges are less sure.", "Another cut of this face, which the learned potential puts about as low or lower, wasn't calculated to the end or failed a check.", "The remaining notes are on the crystal's structure and ground state.", "Another structure of this formula, one from the Materials Project in space group P3m1, lies 6 meV per atom below the crystal."]}, "run_times": {"this_property": ["The learned potential PET-OMat, first guess at the structure, which DFT may not use (8 atoms): 10 s on 4 vCPUs (AMD EPYC).", "The learned potential PET-OMat, screening and relaxations of candidate slabs, 3 runs (at most 128 atoms): from 53 s (1 face) to 6.2 min (13 faces) on 16 vCPUs (AMD EPYC), summing to 8.6 min.", "r²SCAN relaxation in a fixed cell, 7 runs (cell with vacuum): from 13 s (32 atoms, 9 k-points, 5 steps) to 2.2 min (80 atoms, 36 k-points, 5 steps) on 16 vCPUs (AMD EPYC), summing to 5.7 min.", "r²SCAN single point, 7 runs: from 7 s (8 atoms, 128 k-points) to 87 s (8 atoms, 2,210 k-points) on 4 vCPUs (AMD EPYC), summing to 3.0 min.", "r²SCAN single point, 9 runs: from 14 s (48 atoms, 16 k-points, cell with vacuum) to 3.0 min (80 atoms, 78 k-points, cell with vacuum) on 16 vCPUs (AMD EPYC), summing to 9.0 min.", "r²SCAN single point with band energies, 2 runs (cell with vacuum): 51 s (48 atoms, 16 k-points, bands at 38 k-points) and 76 s (88 atoms, 10 k-points, bands at 21 k-points) on 16 vCPUs (AMD EPYC).", "r²SCAN single point with band energies (8 atoms, 75 k-points, bands at 1 k-point): 4 s on 4 vCPUs (AMD EPYC).", "HSE06 single point with band energies (8 atoms, 75 k-points, bands at 1 k-point): 11 s on 16 vCPUs (AMD EPYC).", "HSE06 single point, 3 runs (cell with vacuum): from 2.7 min (32 atoms, 9 k-points) to 30 min (48 atoms, 15 k-points) on 16 vCPUs (AMD EPYC), summing to 37 min.", "Together these used 17 vCPU-hours.", "These runs were for 4 cuts of its faces together."]}}